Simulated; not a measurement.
{"formula": "TiS", "space_group": "P-6m2", "property": "a calculation that gave no result", "of": {"calculation": "a core-hole calculation", "settings": {"element": "Ti", "functional": "hse06"}}, "method": {"name": "a core-hole calculation in HSE06, for the crystal as relaxed in r²SCAN", "program": "dft"}, "structure": {"cell": {"a": 3.266, "c": 3.212}, "sites": [["Ti", "1a", 0, 0, 0], ["S", "1d", "1/3", "2/3", 0.5]], "relaxed_in": "r²SCAN", "starting_structure": "a calculated one from the Materials Project"}, "ground_state": {"method": "r²SCAN", "program": "dft", "energy_above_hull_meV_per_atom": 0, "magnetic_order": "none"}, "notes_on_the_results": {"notes": ["The DFT code gave no binding energy, since with the hole the supercell's moments or occupations changed by more than it allows for a hole."]}, "run_times": {"this_calculation": ["HSE06 single point (2 atoms, 12×12×12 k-mesh): 41 s on 16 vCPUs (AMD EPYC).", "HSE06 ΔSCF core-level binding energy from a ground state and a spin-polarised core-hole run, with its final state rejected (54 atoms, 4×4×4 k-mesh): 25 min on 32 vCPUs (AMD EPYC).", "Together these used 14 vCPU-hours."]}}